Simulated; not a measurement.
{"material": "amorphous SiO₂/largely crystalline HfO₂ with an oxide layer of 75% Al and 25% Pb", "family": "dipole layers between amorphous silica and largely crystalline hafnia", "design": {"dopant": "Pb", "codopant": "Al", "share": 75}, "added_cations_1e14_per_cm2": {"Al": 5.44, "Pb": 1.81}, "method": "Learned potentials made this structure. NEP89 quenched the two films, and PET-MAD relaxed them, and then, with every mass set to 25 u, melted the middle of the stack at 5000 K, held it at 3200 K for 4.5 ps, cooled it to 1400 K in 9 ps and then to 100 K, and relaxed it. r²SCAN at 500 eV (PAW, Γ point, dipole correction) then relaxed it for up to 12 steps, towards 0.12 eV/Å. Atoms tagged 0 stayed where the potentials put them, and those tagged 2 moved as one body. The undoped stacks' and crystalline oxides' values were calculated beforehand in the DFT code, with the same PAW files. A threshold shift is the vacuum step of a blank, which is the same stack with a layer of HfO₂, less this stack's.", "check_against_measurements": "This method missed its check: for six elements, differences between mean shifts were 0.32 V off, where 0.25 was allowed and predicting no change gives 0.44. That supports a large change's direction, and not its size. The other quantities are unchecked. Measured with Al alone, in other stacks: +40 mV for each 10¹⁴/cm² (Suarez-Segovia et al., IEEE Electron Device Letters), and +0.12 V for 0.56 nm of its oxide (Zheng et al., IEEE Transactions on Electron Devices, 2022). No measured shift was compared for Pb.", "limits": "There is no silicon channel, gate metal or fixed charge, and the layer was put at the interface by hand. The potentials have no explicit long-range electrostatics. PET-MAD's energies favour large dipoles more than r²SCAN's do, so it probably exaggerates differences between layers. The slab's free faces can set its gap. The melt's height is fixed by an assumed volume for each oxide, which the added thickness mostly repeats.", "note": "This is one small glass. Its step scatters from glass to glass by 0.6 to 1.2 V, depending on the layer, so only the mean of many is a prediction. A state's shares are as the DFT code divides it among the atoms, and another division would give other shares.", "zero_of_the_shifts": "The blank only adds HfO₂ to HfO₂, which should shift nothing, yet its vacuum step lies 0.26 ± 0.05 V from that of the stack with no layer, for an unknown cause. So the zero of these shifts is unsure by about that much, and those from the blank were mostly more negative than the measured ones. This layer's mean shift is negative from the blank and positive from the stack with no layer, so the calculation doesn't show which way it moves a threshold.", "threshold_shift_of_all_cells_V": {"mean": -0.208, "standard_error": 0.081, "cells": 128, "mean_from_the_stack_with_no_layer": 0.057}, "r2SCAN": {"vacuum_step_hafnia_less_silica_eV": -0.471, "slab_gap_eV": 4.373, "highest_filled_state_shares": {"O": 0.94, "Si": 0.0, "Hf": 0.04, "Al": 0.01, "Pb": 0.02}, "lowest_empty_state_shares": {"O": 0.49, "Si": 0.03, "Hf": 0.11, "Al": 0.01, "Pb": 0.35}, "threshold_shift_V": -0.947, "largest_force_left_eV_per_angstrom": 0.038, "dopants": {"Al": {"effective_coordination_number": 4.08, "oxygen_bond_angstrom": 1.787, "share_of_its_oxygens_on_Si": 0.41, "share_of_its_oxygens_on_Hf": 0.68}, "Pb": {"effective_coordination_number": 4.27, "oxygen_bond_angstrom": 2.415, "share_of_its_oxygens_on_Si": 0.4, "share_of_its_oxygens_on_Hf": 0.7}}, "Si_O_Si_bridges": 43, "oxygens_on_one_Si": 11, "O_O_bonds": 0}, "structure_from_the_learned_potentials": {"cell_angstrom": [10.5, 10.5, 29.0], "elements": "O O O O O O Si O O O O O Si Si O O Si O O Si O O Si Si O O O Si O Si Si O O O O O Si O O O Si O O Si Si Si O Si Si Si Si Si O O Si Si O O O O O Si O O Si O O O O O O O Hf O Hf Hf O Hf Hf Hf O Hf O O O O O O O Hf Hf O Hf Hf O O O O Hf O O O Hf O O O O Hf O O O O O Hf O O O Hf Hf Hf O Hf O O O Hf Hf O O O O O O O O O O Hf Hf O O O Hf O Al O Al Pb O O O O O Al Al O Al Pb O O O O Al", "tags": "1101110100001111010000111111010101100110101000101111100111111001100000012111212122221221212121112122112121121112211121111222212211221222212111221111111111111111111", "positions_angstrom": [[0.056, 2.892, 10.98], [4.485, 10.144, 12.391], [5.738, 10.232, 6.358], [6.38, 7.48, 13.246], [4.386, 5.677, 13.858], [5.614, 8.609, 10.435], [6.43, 6.566, 7.586], [1.028, 8.484, 12.21], [1.25, 0.537, 7.471], [0.655, 1.933, 5.35], [3.642, 8.702, 6.796], [6.142, 5.999, 9.108], [7.22, 3.33, 13.195], [5.231, 7.073, 10.033], [10.101, 1.168, 9.083], [6.426, 10.129, 14.084], [0.728, 7.141, 7.987], [2.356, 1.994, 9.392], [9.621, 7.134, 5.44], [8.644, 1.46, 8.325], [10.139, 5.967, 7.744], [3.02, 0.403, 5.678], [5.575, 6.073, 12.875], [1.637, 8.492, 13.814], [9.953, 6.147, 14.508], [9.406, 0.69, 11.598], [8.567, 9.067, 13.151], [0.501, 5.809, 13.301], [0.461, 9.756, 5.245], [7.206, 8.728, 13.946], [0.999, 1.764, 8.507], [4.974, 6.257, 11.39], [2.16, 6.698, 7.335], [0.851, 7.383, 9.618], [8.177, 2.981, 11.988], [4.944, 6.432, 6.872], [1.363, 0.512, 5.854], [8.105, 2.31, 9.6], [1.803, 6.752, 13.763], [7.773, 0.113, 8.099], [3.474, 0.81, 9.653], [8.379, 9.39, 5.928], [8.099, 3.315, 14.571], [7.14, 9.61, 6.986], [4.124, 10.233, 6.735], [3.674, 7.267, 7.507], [6.034, 2.218, 13.352], [10.28, 2.947, 6.335], [0.176, 7.696, 11.077], [8.63, 9.78, 11.681], [2.931, 0.239, 12.283], [9.1, 2.177, 10.943], [2.548, 1.829, 12.389], [0.056, 8.493, 7.392], [9.87, 8.713, 5.939], [5.538, 10.09, 11.122], [2.148, 10.074, 13.531], [9.343, 8.628, 10.77], [6.653, 4.838, 12.922], [10.399, 6.26, 11.844], [4.965, 0.926, 10.342], [9.252, 5.818, 6.388], [8.962, 2.128, 6.873], [7.11, 10.292, 11.389], [5.768, 1.062, 14.455], [9.746, 4.379, 5.744], [3.961, 7.389, 9.102], [6.796, 8.162, 7.649], [7.65, 5.815, 6.794], [4.055, 0.388, 8.229], [0.745, 3.134, 7.651], [2.639, 10.346, 10.688], [5.22, 6.67, 22.225], [9.225, 6.231, 16.974], [3.473, 8.437, 19.7], [3.373, 6.353, 15.416], [5.219, 2.786, 23.698], [6.859, 8.417, 19.746], [3.469, 4.082, 23.328], [8.626, 2.011, 16.092], [1.72, 2.786, 23.7], [6.971, 9.333, 23.326], [10.47, 0.303, 21.94], [6.969, 2.832, 21.744], [8.662, 9.381, 19.459], [5.222, 8.038, 23.696], [5.219, 10.478, 23.75], [3.71, 4.93, 16.841], [3.468, 2.831, 21.743], [2.021, 5.432, 18.319], [3.47, 9.332, 23.326], [0.498, 8.644, 15.045], [6.967, 4.082, 23.328], [10.478, 2.778, 19.408], [6.676, 4.579, 18.524], [1.801, 3.305, 18.148], [3.47, 0.304, 21.936], [8.907, 3.107, 17.699], [8.718, 6.668, 22.226], [10.473, 8.083, 21.739], [1.792, 9.481, 19.682], [8.712, 3.969, 20.132], [10.47, 9.33, 23.327], [1.703, 1.873, 20.18], [3.471, 5.555, 21.939], [10.448, 0.88, 18.323], [4.187, 1.847, 17.744], [1.719, 6.668, 22.224], [3.727, 4.669, 19.338], [8.757, 1.533, 20.08], [10.43, 1.501, 15.487], [8.72, 8.037, 23.697], [8.719, 10.479, 23.755], [7.108, 2.804, 19.627], [7.491, 8.233, 15.451], [5.127, 9.715, 16.691], [10.47, 2.83, 21.746], [0.292, 10.3, 16.56], [0.16, 8.417, 19.598], [3.427, 2.68, 19.492], [1.607, 6.882, 19.972], [5.221, 1.419, 22.225], [3.471, 8.081, 21.741], [1.719, 5.228, 23.751], [5.219, 5.228, 23.752], [8.702, 5.398, 18.742], [1.72, 1.418, 22.227], [8.721, 2.787, 23.701], [0.163, 4.89, 18.952], [0.143, 8.385, 17.57], [8.716, 5.228, 23.754], [6.968, 5.554, 21.938], [3.43, 7.193, 18.153], [6.973, 8.083, 21.74], [1.719, 8.036, 23.695], [6.972, 0.306, 21.938], [1.72, 10.478, 23.753], [5.074, 5.872, 18.192], [10.469, 4.082, 23.33], [8.671, 0.074, 16.775], [5.176, 6.864, 16.206], [8.699, 6.906, 20.04], [8.722, 1.42, 22.229], [10.467, 5.554, 21.94], [1.269, 2.954, 12.177], [5.196, 9.482, 19.518], [6.15, 8.254, 16.58], [7.837, 5.697, 15.325], [6.74, 7.425, 18.021], [4.217, 0.862, 14.806], [2.261, 0.113, 16.519], [3.127, 8.376, 14.92], [6.985, 1.117, 18.392], [5.59, 0.873, 17.35], [0.044, 7.14, 16.128], [6.461, 1.544, 15.866], [8.688, 0.419, 18.605], [2.563, 2.495, 16.1], [1.511, 6.179, 16.454], [5.259, 2.053, 20.161], [5.265, 6.895, 20.09], [1.079, 4.298, 13.223], [3.59, 9.928, 15.634]]}, "structure_after_r2SCAN": {"cell_angstrom": [10.5, 10.5, 29.0], "elements": "O O O O O O Si O O O O O Si Si O O Si O O Si O O Si Si O O O Si O Si Si O O O O O Si O O O Si O O Si Si Si O Si Si Si Si Si O O Si Si O O O O O Si O O Si O O O O O O O Hf O Hf Hf O Hf Hf Hf O Hf O O O O O O O Hf Hf O Hf Hf O O O O Hf O O O Hf O O O O Hf O O O O O Hf O O O Hf Hf Hf O Hf O O O Hf Hf O O O O O O O O O O Hf Hf O O O Hf O Al O Al Pb O O O O O Al Al O Al Pb O O O O Al", "tags": "1101110100001111010000111111010101100110101000101111100111111001100000012111212122221221212121112122112121121112211121111222212211221222212111221111111111111111111", "positions_angstrom": [[0.067, 2.857, 11.003], [4.465, 10.109, 12.387], [5.738, 10.232, 6.358], [6.389, 7.42, 13.241], [4.374, 5.656, 13.866], [5.607, 8.583, 10.45], [6.43, 6.566, 7.586], [1.013, 8.458, 12.214], [1.25, 0.537, 7.471], [0.655, 1.933, 5.35], [3.642, 8.702, 6.796], [6.142, 5.999, 9.108], [7.215, 3.278, 13.21], [5.223, 7.053, 10.045], [10.104, 1.156, 9.068], [6.399, 10.059, 14.078], [0.728, 7.141, 7.987], [2.357, 1.981, 9.385], [9.621, 7.134, 5.44], [8.644, 1.46, 8.325], [10.139, 5.967, 7.744], [3.02, 0.403, 5.678], [5.569, 6.023, 12.88], [1.629, 8.471, 13.827], [9.965, 6.126, 14.526], [9.404, 0.648, 11.59], [8.554, 9.034, 13.149], [0.506, 5.794, 13.315], [0.461, 9.756, 5.245], [7.202, 8.67, 13.948], [0.999, 1.764, 8.507], [4.968, 6.217, 11.389], [2.16, 6.698, 7.335], [0.844, 7.37, 9.617], [8.188, 2.942, 12.011], [4.944, 6.432, 6.872], [1.363, 0.512, 5.854], [8.123, 2.307, 9.608], [1.808, 6.737, 13.769], [7.773, 0.113, 8.099], [3.473, 0.796, 9.659], [8.379, 9.39, 5.928], [8.089, 3.269, 14.586], [7.14, 9.61, 6.986], [4.124, 10.233, 6.735], [3.674, 7.267, 7.507], [6.048, 2.147, 13.36], [10.28, 2.947, 6.335], [0.165, 7.668, 11.083], [8.618, 9.741, 11.68], [2.916, 0.214, 12.284], [9.107, 2.147, 10.96], [2.546, 1.807, 12.387], [0.056, 8.493, 7.392], [9.87, 8.713, 5.939], [5.529, 10.067, 11.133], [2.126, 10.048, 13.52], [9.318, 8.581, 10.769], [6.63, 4.776, 12.925], [10.402, 6.231, 11.851], [4.959, 0.906, 10.353], [9.252, 5.818, 6.388], [8.962, 2.128, 6.873], [7.104, 10.268, 11.383], [5.771, 0.999, 14.47], [9.746, 4.379, 5.744], [3.961, 7.389, 9.102], [6.796, 8.162, 7.649], [7.65, 5.815, 6.794], [4.055, 0.388, 8.229], [0.745, 3.134, 7.651], [2.632, 10.328, 10.682], [5.251, 6.643, 22.253], [9.234, 6.198, 16.99], [3.506, 8.398, 19.734], [3.385, 6.336, 15.442], [5.25, 2.759, 23.726], [6.891, 8.39, 19.776], [3.5, 4.055, 23.356], [8.647, 1.964, 16.1], [1.751, 2.76, 23.729], [7.002, 9.306, 23.354], [10.501, 0.276, 21.968], [7.0, 2.805, 21.772], [8.686, 9.358, 19.494], [5.253, 8.011, 23.724], [5.25, 10.451, 23.778], [3.726, 4.906, 16.856], [3.499, 2.804, 21.772], [2.045, 5.406, 18.344], [3.501, 9.305, 23.354], [0.493, 8.613, 15.065], [6.998, 4.055, 23.356], [10.512, 2.736, 19.433], [6.706, 4.547, 18.551], [1.837, 3.275, 18.171], [3.501, 0.277, 21.964], [8.946, 3.04, 17.705], [8.749, 6.641, 22.254], [10.504, 8.056, 21.768], [1.832, 9.448, 19.714], [8.741, 3.932, 20.15], [10.501, 9.303, 23.355], [1.739, 1.849, 20.206], [3.502, 5.528, 21.967], [10.483, 0.821, 18.366], [4.224, 1.828, 17.753], [1.75, 6.641, 22.252], [3.759, 4.642, 19.353], [8.782, 1.503, 20.102], [10.434, 1.437, 15.48], [8.751, 8.01, 23.725], [8.75, 10.452, 23.783], [7.131, 2.775, 19.655], [7.5, 8.186, 15.454], [5.139, 9.682, 16.715], [10.502, 2.803, 21.774], [0.306, 10.259, 16.587], [0.188, 8.412, 19.639], [3.463, 2.652, 19.517], [1.636, 6.856, 19.991], [5.252, 1.392, 22.254], [3.502, 8.054, 21.77], [1.75, 5.201, 23.779], [5.25, 5.201, 23.781], [8.731, 5.366, 18.776], [1.751, 1.391, 22.256], [8.752, 2.76, 23.729], [0.188, 4.853, 18.965], [0.155, 8.346, 17.603], [8.747, 5.201, 23.782], [6.999, 5.527, 21.966], [3.463, 7.166, 18.177], [7.004, 8.056, 21.769], [1.75, 8.01, 23.723], [7.003, 0.279, 21.966], [1.752, 10.451, 23.782], [5.107, 5.842, 18.219], [10.5, 4.055, 23.358], [8.691, 0.037, 16.815], [5.186, 6.847, 16.219], [8.73, 6.876, 20.065], [8.753, 1.393, 22.257], [10.498, 5.528, 21.968], [1.266, 2.93, 12.212], [5.226, 9.449, 19.553], [6.17, 8.224, 16.6], [7.861, 5.652, 15.346], [6.755, 7.406, 18.041], [4.216, 0.817, 14.811], [2.271, 0.096, 16.551], [3.117, 8.366, 14.943], [7.006, 1.082, 18.421], [5.618, 0.834, 17.38], [0.054, 7.112, 16.162], [6.48, 1.468, 15.877], [8.714, 0.395, 18.634], [2.604, 2.485, 16.127], [1.528, 6.164, 16.487], [5.284, 2.023, 20.185], [5.299, 6.864, 20.112], [1.076, 4.279, 13.244], [3.6, 9.904, 15.678]]}, "run_times": ["melt and quench of 2 cells with the learned potential PET-MAD, 64 runs (163 atoms): 2,264 to 5,360 s each on 4 vCPUs (AMD EPYC, Intel Xeon).", "r²SCAN relaxation, 128 runs (163 atoms): 98 to 851 s each on 16 vCPUs (AMD EPYC, Intel Xeon).", "HSE06 single point, 4 runs (163 atoms): 408 to 839 s each on 16 vCPUs (AMD EPYC, Intel Xeon)."]}